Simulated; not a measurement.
{"formula": "Mg2Al2Se5", "space_group": "P-3m1", "property": "orbital make-up of the electronic states", "method": {"name": "r²SCAN+rVV10, with Löwdin's projections of the states", "program": "our DFT code", "known_error": "In our tests on 61 crystals, our DFT code and VASP agreed within 0.05 eV on a centre and 1 point on a share nine times in ten, but another choice of orbitals often changes a share by 10 to 60% of itself, and typically moves a centre by 0.1 eV, or by 0.3 for an early metal's d and 0.7 for a metal's p."}, "notes": ["Our DFT code projects the states on free atoms' orbitals, made orthogonal by Löwdin's method, and our own script averages over energy, so counts and shares are approximate.", "A shell's centre is the mean energy of the middle 80% of its filled states, over all its element's atoms, and its marks are the means around their 10% and 90% points. Its count includes its share of the bonds, so a formally empty shell has one too.", "Energies are from the valence-band top, and states are counted down to −17 eV. A shell may have gaps between its marks, so its centre is a mean and needn't be a level. Weight in a distant band can pull a mark far out, and the centre too.", "The shares of the highest filled and the lowest empty state are means over any states that are degenerate with them. Those within 0.3 eV can differ, since a flatter band nearby can outweigh that state.", "These states are calculated without spin–orbit coupling, which would split Se 4p.", "The remaining notes are on the crystal's structure and ground state.", "The gap in r²SCAN+rVV10 is typically 20 to 30% too narrow, by our tests."], "caution": "Some of these results are doubtful; see the notes after them.", "structure": {"cell": {"a": 3.873, "c": 16.034}, "sites": [["Mg", "2d", "1/3", "2/3", 0.099], ["Al", "2d", "1/3", "2/3", 0.67], ["Se", "1a", 0, 0, 0], ["Se", "2d", "1/3", "2/3", 0.3956], ["Se", "2d", "1/3", "2/3", 0.8126]], "relaxed_in": "r²SCAN+rVV10", "starting_structure": "a calculated one from the Materials Project"}, "values": {"filled_shells": {"Al 3p": {"electrons_per_atom": 1.6, "centre_eV": null, "lower_mark_eV": null, "upper_mark_eV": -2.5}, "Se 4p": {"electrons_per_atom": 4.9, "centre_eV": -2.64, "lower_mark_eV": -5.1, "upper_mark_eV": -0.8}}, "shares_within_0.3_eV_of_the_valence_band_top_percent": {"Se 4p": 97, "Al 3p": 2, "the rest": 2}, "shares_within_0.3_eV_of_the_conduction_band_bottom_percent": {"Al 3p": 37, "Se 4p": 10, "the rest": 53}, "shares_of_the_highest_filled_state_percent": {"Se 4p": 97, "Al 3p": 2, "the rest": 2}, "shares_of_the_lowest_empty_state_percent": {"Al 3p": 15, "Se 4p": 7, "the rest": 78}}, "ground_state": {"method": "r²SCAN+rVV10", "program": "our DFT code", "energy_above_hull_meV_per_atom": 17, "magnetic_order": "none"}, "notes_on_the_results": {"notes": ["Part of Al 3p lies far down, among the s bands, which pull its lower mark down to −13.8 eV, and can pull its centre too, which comes out at −6.41 eV, so neither is given as a value.", "The rest of the states lies in shells that aren't named, such as most elements' outer s, or in no orbital, as between the atoms. At the conduction-band bottom it is so large that the named shells are a poor description. Most metals' empty p shells aren't projected on, so their neighbours' counts and shares take in part of that weight."]}, "run_times": {"this_property": ["Our DFT code, r²SCAN+rVV10 single point with density of states (9 atoms, 192 k-points, 1,156-point k-mesh for the density of states): 7 s on 16 vCPUs (AMD EPYC)."]}}